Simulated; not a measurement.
{"formula": "C10H14B2Cl4CuN2O4", "space_group": "P-1", "property": "orbital make-up of the electronic states", "method": {"name": "r²SCAN+rVV10, with Löwdin's projections of the states", "program": "our DFT code", "known_error": "In our tests on 61 crystals, our DFT code and VASP agreed within 0.05 eV on a centre and 1 point on a share nine times in ten, but another choice of orbitals often changes a share by 10 to 60% of itself, and typically moves a centre by 0.1 eV, or by 0.3 for an early metal's d and 0.7 for a metal's p."}, "notes": ["Our DFT code projects the states on free atoms' orbitals, made orthogonal by Löwdin's method, and our own script averages over energy, so counts and shares are approximate.", "A shell's centre is the mean energy of the middle 80% of its filled states, over all its element's atoms, and its marks are the means around their 10% and 90% points. Its count includes its share of the bonds, so a formally empty shell has one too.", "Energies are from the valence-band top, and states are counted down to −12 eV. A shell may have gaps between its marks, so its centre is a mean and needn't be a level. Weight in a distant band can pull a mark far out, and the centre too.", "The shares of the highest filled and the lowest empty state are means over any states that are degenerate with them. Those within 0.3 eV can differ, since a flatter band nearby can outweigh that state.", "The rest of the states lies in shells that aren't named, such as most elements' outer s, or in no orbital, as between the atoms. Most metals' empty p shells aren't projected on, so their neighbours' counts and shares take in part of that weight.", "The remaining notes are on the crystal's structure and ground state.", "r²SCAN binds monovalent Cu in halides too weakly against divalent Cu and the metal, by 0.3 to 0.5 eV for each Cu atom in our tests against measurement. So it makes the real CuCl, CuBr and CuI unstable, and halides with less Cu too stable.", "Without a U, the gap in r²SCAN+rVV10 of a compound with moments on an open d shell can be several times too narrow.", "r²SCAN+rVV10 can choose the wrong magnetic order, or give one to a crystal that really has none."], "caution": "Some of these results are doubtful; see the notes after them.", "values": {"filled_shells": {"N 2p": {"electrons_per_atom": 3.4, "centre_eV": -7.46, "lower_mark_eV": -11.8, "upper_mark_eV": -3.2}, "H 1s": {"electrons_per_atom": 0.6, "centre_eV": -7.04, "lower_mark_eV": -10.6, "upper_mark_eV": -4.0}, "Cu 3d": {"electrons_per_atom": 9.3, "centre_eV": -1.89, "lower_mark_eV": -3.6, "upper_mark_eV": -0.4}, "B 2p": {"electrons_per_atom": 1.3, "centre_eV": -5.72, "lower_mark_eV": -9.3, "upper_mark_eV": -3.2}, "C 2p": {"electrons_per_atom": 2.8, "centre_eV": -5.53, "lower_mark_eV": -10.4, "upper_mark_eV": -2.2}, "O 2p": {"electrons_per_atom": 4.9, "centre_eV": -4.88, "lower_mark_eV": -9.0, "upper_mark_eV": -2.5}, "Cl 3p": {"electrons_per_atom": 5.6, "centre_eV": -1.78, "lower_mark_eV": -3.6, "upper_mark_eV": -0.5}}, "shares_within_0.3_eV_of_the_valence_band_top_percent": {"Cl 3p": 58, "Cu 3d": 38, "C 2p": 1, "O 2p": 1, "the rest": 2}, "shares_within_0.3_eV_of_the_conduction_band_bottom_percent": {"Cu 3d": 52, "Cl 3p": 42, "C 2p": 1, "H 1s": 1, "O 2p": 1, "the rest": 3}, "shares_of_the_highest_filled_state_percent": {"Cl 3p": 70, "Cu 3d": 25, "O 2p": 1, "H 1s": 1, "the rest": 2}, "shares_of_the_lowest_empty_state_percent": {"Cu 3d": 53, "Cl 3p": 40, "C 2p": 2, "H 1s": 1, "O 2p": 1, "the rest": 4}, "other_spins_edge_below_the_valence_band_top_eV": 0.01, "other_spins_edge_above_the_conduction_band_bottom_eV": 0.82, "top_and_bottom_have_opposite_spins": true}, "structure": {"cell": {"a": 9.07, "b": 9.319, "c": 10.762, "alpha": 78.06, "beta": 65, "gamma": 71.87}, "sites": [["N", "2i", 0.0557, 0.0872, 0.3243], ["N", "2i", 0.309, 0.3525, 0.0941], ["H", "2i", 0.0049, 0.0453, 0.2743], ["H", "2i", 0.0425, 0.6282, 0.491], ["H", "2i", 0.0919, 0.5235, 0.1607], ["H", "2i", 0.162, 0.7429, 0.6061], ["H", "2i", 0.2166, 0.4168, 0.6581], ["H", "2i", 0.2103, 0.6387, 0.2768], ["H", "2i", 0.2303, 0.5658, 0.8045], ["H", "2i", 0.2562, 0.3071, 0.048], ["H", "2i", 0.2777, 0.9223, 0.2535], ["H", "2i", 0.3299, 0.7121, 0.8701], ["H", "2i", 0.4154, 0.0186, 0.364], ["H", "2i", 0.4664, 0.6746, 0.4337], ["H", "2i", 0.4707, 0.8154, 0.973], ["H", "2i", 0.518, 0.175, 0.4212], ["Cu", "2i", 0.1335, 0.1156, 0.8977], ["B", "2i", 0.2723, 0.2739, 0.5241], ["B", "2i", 0.4756, 0.4629, 0.7049], ["C", "2i", 0.032, 0.2706, 0.4564], ["C", "2i", 0.0366, 0.7895, 0.607], ["C", "2i", 0.1962, 0.2035, 0.4497], ["C", "2i", 0.2139, 0.0194, 0.3134], ["C", "2i", 0.2166, 0.4767, 0.1614], ["C", "2i", 0.2869, 0.0758, 0.3756], ["C", "2i", 0.2853, 0.5378, 0.224], ["C", "2i", 0.4501, 0.4721, 0.2158], ["C", "2i", 0.4583, 0.6553, 0.8584], ["C", "2i", 0.4678, 0.2852, 0.0824], ["O", "2i", 0.1629, 0.3734, 0.6177], ["O", "2i", 0.3082, 0.5056, 0.7272], ["O", "2i", 0.4135, 0.6321, 0.3921], ["O", "2i", 0.4418, 0.2484, 0.4885], ["Cl", "2i", 0.0028, 0.3063, 0.0473], ["Cl", "2i", 0.1203, 0.8841, 0.0945], ["Cl", "2i", 0.2595, 0.9739, 0.706], ["Cl", "2i", 0.3852, 0.131, 0.876]], "relaxed_in": "r²SCAN+rVV10", "starting_structure": "a measured one from the Crystallography Open Database"}, "ground_state": {"method": "r²SCAN+rVV10", "program": "our DFT code", "energy_above_hull_meV_per_atom": 187, "magnetic_order": "ferromagnetic", "kind_of_order_is_decided_in_this_method": false}, "notes_on_the_results": {"notes": ["What a shell has below the lowest energy that is counted, as in the 2s bands of N, O and F, is left out, so its count can be short. That limit may run through a band here, so the marks and centres of N 2p, H 1s and C 2p may depend on it.", "The remaining notes are on the crystal's structure and ground state.", "The magnetic order is undecided, since the lowest states are too close to rank with confidence."]}, "run_times": {"this_property": ["Our DFT code, r²SCAN+rVV10 single point with density of states (74 atoms, 36 k-points, 294-point k-mesh for the density of states, spin-polarised): 11 min on 16 vCPUs (Intel Xeon)."]}}